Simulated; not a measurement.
{"formula": "Mg3Ir3Ga2", "space_group": "Immm", "property": "optical response and colour of a metal", "method": {"name": "r²SCAN", "program": "dft", "known_error": "In our tests on 21 metals, its reflectance near 633 nm missed the measured one by 4 percentage points in the median, but by 19 to 28 in copper, TiN and AuAl₂, and in an earlier test by 38 in VN."}, "notes": ["The spectrum is that of independent particles, without local fields or spin–orbit coupling. The free electrons' damping isn't calculated, but taken as 0.1 eV. The transitions between bands are smeared by 0.1 eV, and their lifetimes, which would smooth peaks and dips, are left out.", "A reflectance is a flat surface's at normal incidence, and the colour is that of its mirror reflection in daylight. They and ε are means over polarisations. The film is free-standing and has that mean ε, and the sunlight is AM1.5G. The sphere is far smaller than the wavelength, and a value for a range is a mean over photon energy.", "The lowest plasmon is taken as the first energy at which ε₁ rises through zero with an ε₂ under 2, or under 5 if that zero is sharp. The strongest peak of energy loss can lie far higher. Over 8 eV ε₁ often grazes zero, so the plasmon can be many eV wide, and another zero could have counted. Its energy hasn't been tested against measurement."], "structure": {"cell": {"a": 3.606, "b": 4.081, "c": 16.328}, "sites": [["Mg", "2a", 0, 0, 0], ["Mg", "4j", 0.5, 0, 0.3812], ["Ir", "2c", 0.5, 0.5, 0], ["Ir", "4j", 0.5, 0, 0.1411], ["Ga", "4i", 0, 0, 0.2515]], "relaxed_in": "r²SCAN", "starting_structure": "a calculated one from the Alexandria database"}, "values": {"unscreened_plasma_energy_of_free_electrons_eV": 4.65, "least_unscreened_plasma_energy_over_polarisations_eV": 3.37, "polarisation_of_plasmon_and_onset": "along a", "lowest_plasmon_eV": 17.06, "interband_onset_eV": null, "reflectance_percent": {"450 nm": 47, "550 nm": 51, "633 nm": 54, "650 nm": 56}, "permittivity_at_633_nm": {"ε1": -2.9, "ε2": 13}, "interband_ε2": {"0.5 eV": 66, "0.75 eV": 45, "1 eV": 32, "1.25 eV": 29, "1.5 eV": 23, "2 eV": 13, "3 eV": 12, "5 eV": 8.1}, "plasmonic_quality_−ε1/ε2_at_633_nm": 0.23, "colour_CIELAB": {"L*": 77, "a*": 0, "b*": 4, "C*": 4}, "sunlight_absorbed_by_an_opaque_piece_percent": 40, "daylight_through_a_10_nm_film_percent": 32, "width_of_hyperbolic_range_eV": 0.0, "absorption_of_a_small_sphere_in_water_um2_per_um3": {"400 to 700 nm": 19, "700 to 1350 nm": 5.3}, "mean_interband_ε2_from_800_to_2500_nm": 37}, "ground_state": {"method": "r²SCAN", "program": "dft", "energy_above_hull_meV_per_atom": 91, "magnetic_order": "none"}, "notes_on_the_results": {"notes": ["The free electrons' plasma energy is 4.65 eV (5.4 along a, 4.9 along b and 3.4 along c). The plasmon is given for light polarised along a, where the crystal conducts best. That polarisation's ε₁ first rises through zero at 3.50 eV, but with an ε₂ of 7.5 that is too damped to count as a plasmon. The lowest zero that is sharp, or has little loss, is the plasmon at 17.06 eV.", "For light polarised along a, the ε₂ of the transitions between bands is already over 1 at 0.3 eV, the lowest energy that is looked at, so no onset is given. A clear window, in which it stays under 1 just above the plasmon, is looked for only where the plasmon lies under 5 eV.", "At 633 nm, by axis, ε is −11 + 11i along a, −1.9 + 13i along b and 3.7 + 14i along c. Depending on the polarisation, it reflects 68% along a, 50% along b and 44% along c, a contrast of 24 points.", "The absorption of a small sphere of it in water has no strong, clear peak between 0.5 and 5 eV, but rises to 52 μm² per μm³ by 5 eV. The sphere's plasmon needs ε₁ near −3.5 and a small ε₂.", "From 1.76 eV to 5.66 eV, ε₁ is negative for one polarisation and positive for another, and that is the widest of several such stretches. But to count as hyperbolic it has to be larger in size than ε₂ in both, and no such range is 0.05 eV wide. Within that stretch it comes nearest at 2.12 eV, where ε is −7.3 + 11i along a, 0.34 + 13i along b and 6.0 + 16i along c."]}, "run_times": {"this_property": ["r²SCAN single point with independent-particle optics (8 atoms, 512 k-points, 110 bands, k·p interpolation between the k-points): 2.5 min on 4 vCPUs (Intel Xeon)."]}}